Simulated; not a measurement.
{"formula": "SiSe2", "space_group": "I4/mcm", "property": "point defect", "of": {"defect": "Si on Se's site"}, "method": {"name": "r²SCAN+rVV10 supercell at one k-point, searched from several starting structures in PBEsol, corrected for its size, and set against HSE06's band edges", "program": "VASP 6.6.1, with our DFT code for the band edges and the permittivity, and pydefect 0.10.1 for the correction"}, "notes": ["Charges from 0 to −2 were calculated, in a supercell of 48 atoms whose images lie 11.8 Å apart. There, at one mean-value k-point, away from Γ, VASP relaxed nine defect structures with PBEsol, and then, with r²SCAN+rVV10, the best at each charge that the defect held. A relaxation stops, often at its first step in the second functional, once it is predicted to gain under 4 meV more in the first or 8 meV in the second, and that gain is counted. One that runs out of steps may have up to 50 meV left. The size correction (after Kumagai and Oba) uses a static permittivity of 4.2 to 9.0 by axis.", "The remaining notes are on the crystal's structure and ground state.", "The gap in r²SCAN+rVV10 is typically 20 to 30% too narrow, by our tests."], "caution": "Some of these results are doubtful; see the notes after them.", "values": {"host_band_gap_eV": 2.5, "stable_charges": [0, -1], "further_charges_may_be_stable": true, "transition_levels": [{"charges": "0/-1", "above_valence_band_eV": 1.58, "below_conduction_band_eV": 0.92}], "formation_energy_with_fermi_level_at_valence_band_top_eV": {"0": 2.55, "-1": 4.13, "-2": 7.42}, "formation_energy_with_fermi_level_in_mid_gap_eV": 2.55, "growth_for_these_energies": {"favours_the_defect": "most", "chemical_potentials_from_elements_at_0_K_eV": {"Si": 0.0, "Se": -0.71}, "in_equilibrium_with": ["elemental Si"]}, "opposite_growth": {"chemical_potentials_from_elements_at_0_K_eV": {"Si": -1.42, "Se": 0.0}, "in_equilibrium_with": ["elemental Se"], "adds_to_formation_energy_eV": 2.13}, "unpaired_electrons": {"0": 0, "-1": 1}, "capture_of_a_carrier": {"charge_before": -1, "captures": "hole", "zero_phonon_line_eV": 1.58, "relaxation_energy_eV": 0.22, "mean_phonon_energy_meV": 47, "huang_rhys_factor": null, "classical_barrier_to_nonradiative_capture_eV": 2.11, "emission_peak_if_radiative_eV": 1.36, "emission_width_at_300_K_eV": 0.28}}, "structure": {"cell": {"a": 7.822, "c": 5.91}, "sites": [["Si", "4b", 0, 0.5, 0.25], ["Se", "8h", 0.1573, 0.6573, 0]], "relaxed_in": "r²SCAN+rVV10", "starting_structure": "a calculated one from the Materials Project"}, "ground_state": {"method": "r²SCAN+rVV10", "program": "our DFT code", "energy_above_hull_meV_per_atom": 30, "magnetic_order": "none"}, "notes_on_the_results": {"notes": ["Aligned by the mean electrostatic potential, HSE06's valence-band top lies 0.35 eV below r²SCAN+rVV10's, and its conduction-band bottom 0.25 eV above r²SCAN+rVV10's, whose gap is 1.90 eV with the supercell's settings. Unless it is said below, a deep level stays put while those edges move, so its depth changes by that edge's shift.", "At a charge of −1, with one unpaired electron and 62% of the atoms' spin on one Si, it has 2 Si at 2.32 Å, where Se had 2 Si at 2.28 Å. At a charge of 0, it has 2 Si at 2.38 Å, where Se had 2 Si at 2.28 Å.", "At a charge of −1 the defect can capture a hole from the valence-band top, which frees 1.58 eV. The atoms then move, by 5.2 amu^½ Å in mass-weighted distance, and give 0.22 eV to phonons, so the emission peaks at 1.36 eV. Of that relaxation, 0.08 eV is the correction for the cell's size, mostly for the ions' polarisation beyond it. The motion and its forces are only those within the cell. By the forces that set off that motion, the phonons' mean energy is 47 meV, and so the Huang–Rhys factor is 4.6. That makes the band 0.24 eV wide at half its height in the cold, and 0.28 eV at 300 K. The two states' parabolas cross 2.1 eV up, which is the classical barrier to capture without light. Any error in HSE06's gap passes into these energies. Stiff modes rule the phonons' mean energy, and far softer ones the atoms' motion, so that Huang–Rhys factor can't be trusted. In our tests in GaN, this method's emission peaks were 0.15 to 0.9 eV too low.", "No run was made at a positive charge, since the search stops where PBEsol shows no level of the defect's own for more holes, so such a state isn't ruled out.", "Only the nearest neighbours are listed, so longer bonds may be left out. HSE06 often makes so wide a gap too narrow, by a few tenths of an eV or, in the widest, by over 2 eV, so levels may lie further from one edge or both than is given, and one just inside the true gap may be missed. The edges' error also passes into the formation energies of charged states, and of those with a shallow or localised carrier.", "The remaining notes are on the crystal's structure and ground state.", "The crystal lies 30 meV per atom above another structure of this formula, one built by analogy with a form of SiS₂, in space group P2_1/c, whose strongest bonds, judged by their lengths, form layers."], "on_the_method": {"known_error": "This sort of defect wasn't checked systematically, but donors' levels deeper than 0.1 eV were 0.4 eV from measured ones on average, and anion vacancies' 0.6 eV; formation energies were 0.5 eV off for Schottky and Frenkel pairs, nearly all in halides, and a like calculation of neutral oxygen vacancies was 0.8 eV off."}}, "run_times": {"this_property": ["Our DFT code, r²SCAN single point, 2 runs (6 atoms): 5 s (45 k-points) and 7 s (256 k-points) on 4 vCPUs (AMD EPYC).", "Our DFT code, r²SCAN single point with band energies, 3 runs (6 atoms, 45 k-points): from 5 s (bands at 25 k-points) to 10 s (bands at 60 k-points) on 4 vCPUs (AMD EPYC), summing to 22 s.", "Our DFT code, HSE06 single point with band energies (6 atoms, 45 k-points, bands at 3 k-points): 19 s on 16 vCPUs (Intel Xeon).", "Our DFT code, r²SCAN single point with band energies (6 atoms, 5×5×5 k-mesh, bands at 4 k-points): 5 s on 4 vCPUs (Intel Xeon).", "Our DFT code, r²SCAN DFPT Γ-point phonons, permittivity and Born charges with their ground state (6 atoms, 96 k-points, further k-points of its own for the field's response): 21 s on 16 vCPUs (Intel Xeon).", "pydefect, finite-size charge corrections, 9 runs: 2 to 3 s each on 4 vCPUs (Intel Xeon), summing to 20 s.", "Its runs, timed or not, include those on the perfect crystal, and any on an element, but not those behind its hull of competing phases."]}}